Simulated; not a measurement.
{"formula": "SrZn2Sn2", "space_group": "P2_1/m", "property": "surface energy and work function", "of": {"face": "(0 0 1)", "terminations": ["Sr, with Sn at 1.30 Å beneath it as cut", "Zn, with 2 Sn at 1.56 Å beneath it as cut"]}, "method": {"name": "r²SCAN on a slab", "program": "dft", "known_error": "In our r²SCAN tests, work functions were 0.2 eV too low on average and up to 0.7 (37 faces of 16 crystals), and five elements' mean surface energies within 21% of measurement; compounds' are untested."}, "notes": ["The surface stress is rough: in our test on one face of a metal, it went from 0.8 to 1.9 N/m with the mesh and the thickness.", "The cut breaks 18.6 Sr–Sn (3.66 to 3.73 Å), 18.6 Sr–Zn (3.50 to 3.57 Å) and 4.6 Zn–Sn (2.62 Å) bonds per nm², for the two new faces together.", "The slab's two sides differ, so its energy and stress are their means, and any pair of numbers is in the order of the terminations.", "The slab is bare and stoichiometric. A learned potential (PET-OMat) chose its cut and starting positions, from which r²SCAN relaxed it, with its middle held. A reconstruction may have been missed, and no other thickness was tried.", "The values leave out spin–orbit coupling."], "values": {"mean_surface_energy_J_per_m2": 0.82, "work_function_eV": [2.33, 3.57], "mean_tensile_surface_stress_averaged_over_directions_N_per_m": -0.6, "outer_atoms_move_out_from_slab_middle_A": [{"Sr": -0.43}, {"Zn": -0.26}]}, "structure": {"cell": {"a": 4.684, "b": 4.593, "c": 11.295, "beta": 90.91}, "sites": [["Sr", "2e", 0.2346, 0.25, 0.2456], ["Zn", "2e", 0.2486, 0.25, 0.6377], ["Zn", "2e", 0.7874, 0.25, 0.9987], ["Sn", "2e", 0.2871, 0.25, 0.8697], ["Sn", "2e", 0.7458, 0.25, 0.5017]], "relaxed_in": "r²SCAN", "starting_structure": "a calculated one from the Materials Project", "slab": {"atoms": 10, "thickness_A": 11.3, "surface_cell": {"a": 4.59, "b": 4.68, "gamma": 90.0}}}, "ground_state": {"method": "r²SCAN", "program": "dft", "energy_above_hull_meV_per_atom": 0, "magnetic_order": "none"}, "notes_on_the_results": {"notes": ["Another cut of this face gives 0.95 J/m², as the mean of its two sides."]}, "run_times": {"this_property": ["The learned potential PET-OMat, first guess at the structure, which DFT may not use (10 atoms): 7 s on 4 vCPUs (Intel Xeon).", "The learned potential PET-OMat, screening and relaxations of candidate slabs, 3 runs (at most 112 atoms): from 33 s (1 face) to 4.6 min (15 faces) on 16 vCPUs (AMD EPYC), summing to 6.3 min.", "r²SCAN relaxation in a fixed cell, 5 runs (cell with vacuum): from 14 s (10 atoms, 64 k-points, 4 steps) to 1.7 min (40 atoms, 18 k-points, 7 steps) on 16 vCPUs, summing to 5.3 min.", "r²SCAN single point, 9 runs: from 32 s (10 atoms, 144 k-points, cell with vacuum) to 2.4 min (40 atoms, 45 k-points, cell with vacuum) on 16 vCPUs (Intel Xeon), summing to 8.0 min.", "Together these used 5.2 vCPU-hours.", "These runs were for 5 cuts of its faces together."]}}